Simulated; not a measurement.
{"material": "amorphous MgSiO₃ on GaN", "family": "amorphous insulators on GaN and silicon carbide", "design": {"channel": "GaN", "host": "Si", "guest": "Mg", "share": 0.5, "nitrogen": 0}, "what": "one periodic stack of amorphous MgSiO₃ and GaN(0001), with two interfaces", "formula": "Ga120Mg26H18N120O87Si26", "method": "Quenched from the melt with the learned potential PET-MAD, and partly relaxed in r²SCAN with the channel's inner planes held. The barriers use this stack's line-up, HSE06 edges for the channel, and dielectric-dependent PBE0 edges for the vibrating glass. The channel is two mirrored halves, whose backs are capped with hydrogen and face each other across a gap.", "check_against_measurements": {"summary": "Barriers for holes were compared with 18 photoemission values from three groups, mostly of simple oxides on GaN. A change of insulator within one group's values was 0.63 eV off, against 1.03 eV for predicting no change, but among the metal oxides alone it was hardly better than predicting no change. Barriers for electrons failed the same check (1.6 eV off, no better than no change), and oxynitrides, the interface's own dipole and the other properties are unchecked.", "properties": {"barrier for holes": {"bar": "missed, with an error in a change of 0.63 eV, where 0.5 was allowed and predicting no change gives 1.03", "least_change_taken_as_resolved": "0.65 eV"}}, "failed": {"barrier for electrons": "an error in a change of 1.63 eV, against a bar of 0.50 and 1.60 for predicting no change"}}, "known_limit": "Against 12 measured cases on GaN and SiC, ten of this method's conduction edges were within about 0.8 eV, as often high as low. MgO's was about 3 eV too low, and that of an oxide of Al and Ti 1.5 eV too high. So a change in the barrier for electrons between insulators was no better than predicting none.", "caveats": ["By our own rule, a cell is partly crystallised if its cations' strongest Bragg peak is over half a perfect crystal's. Glassy ones have 0.15 to 0.4 of it, and some lie between.", "The hybrid's gaps of these glasses can miss those of real films by about 2 eV either way. Silica's is 9.9 eV against a measured 8.9 (Afanas'ev and Stesmans, 2000), and MgO's barriers on GaN are 2.3 eV for holes and 0.1 for electrons, against a measured 1.2 and 2.8 (Supardan and colleagues, 2019)."], "against_photoemission": "This very pair wasn't compared. In the check's MgO on GaN, the insulator's conduction edge over the channel's valence edge is 2.91 eV below one group's measured value, and the barrier for holes is 1.12 eV above one group's measured value. In the check's SiO₂ on GaN, the barrier for holes is within 0.1 eV of the median of 2 series of measurements (whose values span 1.2 eV). This design may miss by another amount.", "quench_ps": 13.8, "partly_crystallised": false, "strongest_bragg_peak_of_the_cations": 0.253, "barriers_ev": {"electrons": 3.281, "holes": 1.425}, "r2scan_gap_at_one_k_point_ev": 1.737, "largest_force_left_ev_angstrom": 0.113, "structure_from_learned_potential": {"lattice_angstrom": [[9.567, 5.524, 0.0], [-9.567, 5.524, 0.0], [0.0, 0.0, 47.32]], "sites_fractional": [["Ga", 0.0064, 0.5077, 0.5938], ["Ga", 0.1708, 0.8369, 0.592], ["Ga", 0.9988, 0.9984, 0.5919], ["Ga", 0.1684, 0.332, 0.5933], ["Ga", 0.3362, 0.6682, 0.5913], ["Ga", 0.3305, 0.167, 0.593], ["Ga", 0.5035, 0.5003, 0.5914], ["Ga", 0.6714, 0.8338, 0.5915], ["Ga", 0.5023, 0.0053, 0.5916], ["Ga", 0.6697, 0.3351, 0.5911], ["Ga", 0.8348, 0.6675, 0.5895], ["Ga", 0.8318, 0.1674, 0.5935], ["N", 0.1708, 0.6699, 0.5784], ["N", 0.3352, 0.0035, 0.5791], ["N", 0.165, 0.1653, 0.5788], ["N", 0.3338, 0.4997, 0.5796], ["N", 0.504, 0.8369, 0.58], ["N", 0.4998, 0.3299, 0.579], ["N", 0.6674, 0.667, 0.5774], ["N", 0.834, 0.0039, 0.5789], ["N", 0.6694, 0.1682, 0.5781], ["N", 0.8382, 0.5015, 0.579], ["N", 0.0048, 0.8346, 0.5784], ["N", 0.0013, 0.3363, 0.5815], ["Ga", 0.1667, 0.667, 0.5376], ["Ga", 0.3334, 0.0007, 0.5378], ["Ga", 0.1665, 0.1664, 0.5379], ["Ga", 0.333, 0.4995, 0.538], ["Ga", 0.5008, 0.834, 0.538], ["Ga", 0.4996, 0.3322, 0.5378], ["Ga", 0.6664, 0.6666, 0.5369], ["Ga", 0.8335, 0.001, 0.5378], ["Ga", 0.6674, 0.1667, 0.5375], ["Ga", 0.8344, 0.5, 0.5376], ["Ga", 0.0013, 0.834, 0.5374], ["Ga", 0.0001, 0.3337, 0.5389], ["N", 0.0, 0.5, 0.5245], ["N", 0.1667, 0.8333, 0.5245], ["N", 0.0, 0.0, 0.5245], ["N", 0.1667, 0.3333, 0.5245], ["N", 0.3333, 0.6667, 0.5245], ["N", 0.3333, 0.1667, 0.5245], ["N", 0.5, 0.5, 0.5245], ["N", 0.6667, 0.8333, 0.5245], ["N", 0.5, 0.0, 0.5245], ["N", 0.6667, 0.3333, 0.5245], ["N", 0.8333, 0.6667, 0.5245], ["N", 0.8333, 0.1667, 0.5245], ["Ga", 0.0, 0.5, 0.4832], ["Ga", 0.1667, 0.8333, 0.4832], ["Ga", 0.0, 0.0, 0.4832], ["Ga", 0.1667, 0.3333, 0.4832], ["Ga", 0.3333, 0.6667, 0.4832], ["Ga", 0.3333, 0.1667, 0.4832], ["Ga", 0.5, 0.5, 0.4832], ["Ga", 0.6667, 0.8333, 0.4832], ["Ga", 0.5, 0.0, 0.4832], ["Ga", 0.6667, 0.3333, 0.4832], ["Ga", 0.8333, 0.6667, 0.4832], ["Ga", 0.8333, 0.1667, 0.4832], ["N", 0.1667, 0.6667, 0.4696], ["N", 0.3333, 1.0, 0.4696], ["N", 0.1667, 0.1667, 0.4696], ["N", 0.3333, 0.5, 0.4696], ["N", 0.5, 0.8333, 0.4696], ["N", 0.5, 0.3333, 0.4696], ["N", 0.6667, 0.6667, 0.4696], ["N", 0.8333, 1.0, 0.4696], ["N", 0.6667, 0.1667, 0.4696], ["N", 0.8333, 0.5, 0.4696], ["N", 0.0, 0.8333, 0.4696], ["N", 1.0, 0.3333, 0.4696], ["Ga", 0.1667, 0.6667, 0.4283], ["Ga", 0.3333, 1.0, 0.4283], ["Ga", 0.1667, 0.1667, 0.4283], ["Ga", 0.3333, 0.5, 0.4283], ["Ga", 0.5, 0.8333, 0.4283], ["Ga", 0.5, 0.3333, 0.4283], ["Ga", 0.6667, 0.6667, 0.4283], ["Ga", 0.8333, 1.0, 0.4283], ["Ga", 0.6667, 0.1667, 0.4283], ["Ga", 0.8333, 0.5, 0.4283], ["Ga", 0.0, 0.8333, 0.4283], ["Ga", 1.0, 0.3333, 0.4283], ["N", 0.0, 0.5, 0.4148], ["N", 0.1667, 0.8333, 0.4148], ["N", 0.0, 0.0, 0.4148], ["N", 0.1667, 0.3333, 0.4148], ["N", 0.3333, 0.6667, 0.4148], ["N", 0.3333, 0.1667, 0.4148], ["N", 0.5, 0.5, 0.4148], ["N", 0.6667, 0.8333, 0.4148], ["N", 0.5, 0.0, 0.4148], ["N", 0.6667, 0.3333, 0.4148], ["N", 0.8333, 0.6667, 0.4148], ["N", 0.8333, 0.1667, 0.4148], ["Ga", 0.0, 0.5, 0.3734], ["Ga", 0.1667, 0.8333, 0.3734], ["Ga", 0.0, 0.0, 0.3734], ["Ga", 0.1667, 0.3333, 0.3734], ["Ga", 0.3333, 0.6667, 0.3734], ["Ga", 0.3333, 0.1667, 0.3734], ["Ga", 0.5, 0.5, 0.3734], ["Ga", 0.6667, 0.8333, 0.3734], ["Ga", 0.5, 0.0, 0.3734], ["Ga", 0.6667, 0.3333, 0.3734], ["Ga", 0.8333, 0.6667, 0.3734], ["Ga", 0.8333, 0.1667, 0.3734], ["N", 0.1667, 0.6667, 0.3599], ["N", 0.3333, 1.0, 0.3599], ["N", 0.1667, 0.1667, 0.3599], ["N", 0.3333, 0.5, 0.3599], ["N", 0.5, 0.8333, 0.3599], ["N", 0.5, 0.3333, 0.3599], ["N", 0.6667, 0.6667, 0.3599], ["N", 0.8333, 1.0, 0.3599], ["N", 0.6667, 0.1667, 0.3599], ["N", 0.8333, 0.5, 0.3599], ["N", 0.0, 0.8333, 0.3599], ["N", 1.0, 0.3333, 0.3599], ["H", 0.3333, 1.0, 0.3383], ["H", 0.1667, 0.1667, 0.3383], ["H", 0.3333, 0.5, 0.3383], ["H", 0.5, 0.8333, 0.3383], ["H", 0.6667, 0.6667, 0.3383], ["H", 0.6667, 0.1667, 0.3383], ["H", 0.8333, 0.5, 0.3383], ["H", 0.0, 0.8333, 0.3383], ["H", 1.0, 0.3333, 0.3383], ["Ga", 0.9992, 0.4996, 0.0057], ["Ga", 0.1691, 0.8347, 0.0006], ["Ga", 0.0023, 0.0025, 0.0034], ["Ga", 0.1703, 0.339, 0.0004], ["Ga", 0.3383, 0.6699, 0.995], ["Ga", 0.3312, 0.1646, 0.9998], ["Ga", 0.5029, 0.5022, 0.9986], ["Ga", 0.6682, 0.8332, 0.0012], ["Ga", 0.5009, 0.0029, 1.0], ["Ga", 0.6608, 0.3293, 0.0012], ["Ga", 0.829, 0.6653, 0.9975], ["Ga", 0.8319, 0.1658, 0.0006], ["N", 0.1699, 0.6641, 0.0128], ["N", 0.3335, 0.001, 0.0145], ["N", 0.167, 0.1716, 0.0143], ["N", 0.3384, 0.5078, 0.0122], ["N", 0.4998, 0.8326, 0.0126], ["N", 0.4949, 0.3333, 0.0137], ["N", 0.6682, 0.6671, 0.0139], ["N", 0.8348, 0.0015, 0.0149], ["N", 0.6677, 0.1656, 0.0142], ["N", 0.8314, 0.4994, 0.0129], ["N", 0.9987, 0.8306, 0.0123], ["N", 0.9981, 0.3322, 0.0137], ["Ga", 0.1696, 0.6675, 0.0549], ["Ga", 0.334, 0.0009, 0.055], ["Ga", 0.1677, 0.168, 0.0553], ["Ga", 0.3354, 0.5027, 0.0539], ["Ga", 0.4993, 0.8327, 0.0541], ["Ga", 0.4983, 0.3335, 0.0547], ["Ga", 0.6667, 0.6664, 0.0547], ["Ga", 0.8329, 0.9999, 0.0556], ["Ga", 0.6664, 0.1658, 0.0551], ["Ga", 0.8318, 0.5002, 0.0551], ["Ga", 0.9994, 0.8319, 0.0545], ["Ga", 0.9998, 0.3318, 0.0555], ["N", 0.0, 0.5, 0.0684], ["N", 0.1667, 0.8333, 0.0684], ["N", 0.0, 0.0, 0.0684], ["N", 0.1667, 0.3333, 0.0684], ["N", 0.3333, 0.6667, 0.0684], ["N", 0.3333, 0.1667, 0.0684], ["N", 0.5, 0.5, 0.0684], ["N", 0.6667, 0.8333, 0.0684], ["N", 0.5, 0.0, 0.0684], ["N", 0.6667, 0.3333, 0.0684], ["N", 0.8333, 0.6667, 0.0684], ["N", 0.8333, 0.1667, 0.0684], ["Ga", 0.0, 0.5, 0.1098], ["Ga", 0.1667, 0.8333, 0.1098], ["Ga", 0.0, 0.0, 0.1098], ["Ga", 0.1667, 0.3333, 0.1098], ["Ga", 0.3333, 0.6667, 0.1098], ["Ga", 0.3333, 0.1667, 0.1098], ["Ga", 0.5, 0.5, 0.1098], ["Ga", 0.6667, 0.8333, 0.1098], ["Ga", 0.5, 0.0, 0.1098], ["Ga", 0.6667, 0.3333, 0.1098], ["Ga", 0.8333, 0.6667, 0.1098], ["Ga", 0.8333, 0.1667, 0.1098], ["N", 0.1667, 0.6667, 0.1233], ["N", 0.3333, 1.0, 0.1233], ["N", 0.1667, 0.1667, 0.1233], ["N", 0.3333, 0.5, 0.1233], ["N", 0.5, 0.8333, 0.1233], ["N", 0.5, 0.3333, 0.1233], ["N", 0.6667, 0.6667, 0.1233], ["N", 0.8333, 1.0, 0.1233], ["N", 0.6667, 0.1667, 0.1233], ["N", 0.8333, 0.5, 0.1233], ["N", 0.0, 0.8333, 0.1233], ["N", 1.0, 0.3333, 0.1233], ["Ga", 0.1667, 0.6667, 0.1647], ["Ga", 0.3333, 1.0, 0.1647], ["Ga", 0.1667, 0.1667, 0.1647], ["Ga", 0.3333, 0.5, 0.1647], ["Ga", 0.5, 0.8333, 0.1647], ["Ga", 0.5, 0.3333, 0.1647], ["Ga", 0.6667, 0.6667, 0.1647], ["Ga", 0.8333, 1.0, 0.1647], ["Ga", 0.6667, 0.1667, 0.1647], ["Ga", 0.8333, 0.5, 0.1647], ["Ga", 0.0, 0.8333, 0.1647], ["Ga", 1.0, 0.3333, 0.1647], ["N", 0.0, 0.5, 0.1782], ["N", 0.1667, 0.8333, 0.1782], ["N", 0.0, 0.0, 0.1782], ["N", 0.1667, 0.3333, 0.1782], ["N", 0.3333, 0.6667, 0.1782], ["N", 0.3333, 0.1667, 0.1782], ["N", 0.5, 0.5, 0.1782], ["N", 0.6667, 0.8333, 0.1782], ["N", 0.5, 0.0, 0.1782], ["N", 0.6667, 0.3333, 0.1782], ["N", 0.8333, 0.6667, 0.1782], ["N", 0.8333, 0.1667, 0.1782], ["Ga", 0.0, 0.5, 0.2195], ["Ga", 0.1667, 0.8333, 0.2195], ["Ga", 0.0, 0.0, 0.2195], ["Ga", 0.1667, 0.3333, 0.2195], ["Ga", 0.3333, 0.6667, 0.2195], ["Ga", 0.3333, 0.1667, 0.2195], ["Ga", 0.5, 0.5, 0.2195], ["Ga", 0.6667, 0.8333, 0.2195], ["Ga", 0.5, 0.0, 0.2195], ["Ga", 0.6667, 0.3333, 0.2195], ["Ga", 0.8333, 0.6667, 0.2195], ["Ga", 0.8333, 0.1667, 0.2195], ["N", 0.1667, 0.6667, 0.2331], ["N", 0.3333, 1.0, 0.2331], ["N", 0.1667, 0.1667, 0.2331], ["N", 0.3333, 0.5, 0.2331], ["N", 0.5, 0.8333, 0.2331], ["N", 0.5, 0.3333, 0.2331], ["N", 0.6667, 0.6667, 0.2331], ["N", 0.8333, 1.0, 0.2331], ["N", 0.6667, 0.1667, 0.2331], ["N", 0.8333, 0.5, 0.2331], ["N", 0.0, 0.8333, 0.2331], ["N", 1.0, 0.3333, 0.2331], ["H", 0.3333, 1.0, 0.2546], ["H", 0.1667, 0.1667, 0.2546], ["H", 0.3333, 0.5, 0.2546], ["H", 0.5, 0.8333, 0.2546], ["H", 0.6667, 0.6667, 0.2546], ["H", 0.6667, 0.1667, 0.2546], ["H", 0.8333, 0.5, 0.2546], ["H", 0.0, 0.8333, 0.2546], ["H", 1.0, 0.3333, 0.2546], ["O", 0.5806, 0.0271, 0.8159], ["Mg", 0.5144, 0.7591, 0.6548], ["O", 0.6722, 0.0558, 0.7306], ["Mg", 0.4256, 0.7217, 0.7574], ["O", 0.0927, 0.5634, 0.7197], ["Mg", 0.1417, 0.7481, 0.8545], ["O", 0.9556, 0.9567, 0.6291], ["Si", 0.1943, 0.6916, 0.6432], ["O", 0.0759, 0.6963, 0.8975], ["O", 0.6571, 0.672, 0.9161], ["O", 0.0985, 0.9386, 0.9237], ["Mg", 0.9313, 0.2031, 0.7903], ["Si", 0.8356, 0.9968, 0.9513], ["O", 0.2913, 0.1427, 0.6322], ["Mg", 0.8112, 0.5195, 0.6531], ["Si", 0.6612, 0.5724, 0.9403], ["Mg", 0.0094, 0.9323, 0.8498], ["O", 0.1135, 0.8257, 0.7812], ["O", 0.6392, 0.2011, 0.912], ["Si", 0.9529, 0.7221, 0.7968], ["O", 0.321, 0.5511, 0.7792], ["O", 0.1856, 0.8104, 0.9632], ["Si", 0.9754, 0.4285, 0.7028], ["O", 0.5007, 0.6035, 0.675], ["Mg", 0.6633, 0.3379, 0.6981], ["Si", 0.2371, 0.7016, 0.7108], ["O", 0.2938, 0.0767, 0.7489], ["Si", 0.7343, 0.2113, 0.7432], ["Mg", 0.6678, 0.7007, 0.779], ["O", 0.9809, 0.7668, 0.83], ["O", 0.8085, 0.8722, 0.8692], ["O", 0.6285, 0.272, 0.7377], ["Mg", 0.4696, 0.2294, 0.7637], ["O", 0.539, 0.5283, 0.7991], ["O", 0.6292, 0.178, 0.6761], ["Si", 0.9025, 0.2636, 0.8583], ["O", 0.1636, 0.9265, 0.8722], ["O", 0.8016, 0.1596, 0.6337], ["O", 0.3615, 0.8285, 0.8666], ["O", 0.6375, 0.4776, 0.8591], ["Mg", 0.8475, 0.2236, 0.9213], ["O", 0.8556, 0.0218, 0.9176], ["Si", 0.2155, 0.9629, 0.7239], ["O", 0.8507, 0.394, 0.9383], ["O", 0.7786, 0.2261, 0.7755], ["O", 0.3306, 0.998, 0.8145], ["O", 0.2088, 0.8391, 0.6312], ["Si", 0.7576, 0.9602, 0.8884], ["Mg", 0.9042, 0.9144, 0.748], ["Mg", 0.9614, 0.1875, 0.6609], ["O", 0.0434, 0.5626, 0.6324], ["O", 0.0478, 0.3607, 0.915], ["Si", 0.3915, 0.7079, 0.8567], ["O", 0.5216, 0.5854, 0.7482], ["Mg", 0.5046, 0.3963, 0.8294], ["O", 0.1591, 0.296, 0.6315], ["Si", 0.1468, 0.2536, 0.8319], ["O", 0.7076, 0.8559, 0.9629], ["Mg", 0.4811, 0.6798, 0.92], ["O", 0.7249, 0.8481, 0.7279], ["O", 0.8763, 0.3753, 0.876], ["O", 0.599, 0.8973, 0.8992], ["Si", 0.8266, 0.8119, 0.6422], ["O", 0.2241, 0.7164, 0.6764], ["O", 0.9909, 0.0176, 0.9624], ["O", 0.1048, 0.138, 0.673], ["O", 0.3179, 0.4791, 0.9149], ["Si", 0.5229, 0.8747, 0.8025], ["O", 0.8822, 0.5563, 0.7927], ["O", 0.8871, 0.3092, 0.7275], ["O", 0.8636, 0.2689, 0.8258], ["O", 0.5107, 0.4827, 0.6285], ["Mg", 0.3439, 0.0176, 0.6549], ["O", 0.5241, 0.5253, 0.9603], ["O", 0.0883, 0.0942, 0.8209], ["O", 0.6032, 0.2791, 0.9655], ["Mg", 0.6636, 0.3364, 0.878], ["O", 0.6817, 0.8094, 0.6305], ["Si", 0.4937, 0.1061, 0.8253], ["O", 0.4723, 0.7542, 0.826], ["Si", 0.667, 0.1798, 0.6441], ["O", 0.0003, 0.1234, 0.7575], ["Mg", 0.7801, 0.3622, 0.803], ["O", 0.7069, 0.3328, 0.6294], ["Mg", 0.5509, 0.6858, 0.7114], ["Mg", 0.0318, 0.9508, 0.6856], ["Mg", 0.2075, 0.5374, 0.8116], ["Mg", 0.4963, 0.0028, 0.8899], ["O", 0.332, 0.6851, 0.6309], ["Mg", 0.1717, 0.1381, 0.775], ["Si", 0.6827, 0.3234, 0.9361], ["O", 0.1922, 0.7081, 0.8169], ["O", 0.8296, 0.6741, 0.6283], ["Si", 0.421, 0.4842, 0.7743], ["O", 0.8016, 0.6334, 0.9597], ["O", 0.0451, 0.3499, 0.687], ["O", 0.2442, 0.8321, 0.7275], ["O", 0.3078, 0.3319, 0.843], ["O", 0.12, 0.3311, 0.8055], ["O", 0.6497, 0.4385, 0.9212], ["O", 0.865, 0.7856, 0.7801], ["Mg", 0.9902, 0.5021, 0.9086], ["O", 0.3191, 0.9035, 0.9168], ["O", 0.8336, 0.1372, 0.9615], ["Si", 0.1601, 0.8642, 0.9033], ["O", 0.2425, 0.5616, 0.8526], ["Si", 0.1785, 0.3618, 0.9304], ["O", 0.8651, 0.0699, 0.6952], ["O", 0.0514, 0.9211, 0.7252], ["O", 0.1729, 0.3823, 0.9638], ["O", 0.5929, 0.8799, 0.686], ["O", 0.4779, 0.6481, 0.8743], ["Si", 0.1413, 0.0748, 0.9426], ["Si", 0.336, 0.8553, 0.9495], ["O", 0.6361, 0.4633, 0.6748], ["O", 0.3599, 0.7179, 0.9542], ["Si", 0.25, 0.8457, 0.7978], ["O", 0.2488, 0.0033, 0.6901], ["O", 0.0563, 0.2669, 0.8588], ["O", 0.4734, 0.9868, 0.9621], ["O", 0.6097, 0.8419, 0.7802], ["O", 0.1616, 0.2059, 0.9242], ["Si", 0.2313, 0.228, 0.6519], ["O", 0.7987, 0.1133, 0.8742], ["O", 0.8666, 0.458, 0.6865], ["O", 0.5181, 0.0503, 0.6303], ["O", 0.3504, 0.3168, 0.7703], ["Si", 0.5065, 0.4732, 0.6623], ["Mg", 0.0057, 0.2099, 0.7199], ["Si", 0.713, 0.9654, 0.7085], ["O", 0.5233, 0.1487, 0.858], ["Mg", 0.3027, 0.449, 0.8746], ["O", 0.55, 0.2511, 0.806], ["O", 0.3717, 0.6917, 0.719], ["O", 0.3859, 0.8491, 0.7815], ["Mg", 0.6658, 0.6544, 0.8747], ["O", 0.8507, 0.8038, 0.6746], ["O", 0.3625, 0.332, 0.671], ["O", 0.2671, 0.1151, 0.9637]]}, "structure_after_r2scan": {"lattice_angstrom": [[9.567, 5.524, 0.0], [-9.567, 5.524, 0.0], [0.0, 0.0, 47.32]], "sites_fractional": [["Ga", 0.0062, 0.5082, 0.5943], ["Ga", 0.1712, 0.8374, 0.5929], ["Ga", 0.9979, 0.9976, 0.5922], ["Ga", 0.1677, 0.3311, 0.594], ["Ga", 0.3347, 0.6674, 0.592], ["Ga", 0.3301, 0.1658, 0.594], ["Ga", 0.5024, 0.5, 0.5921], ["Ga", 0.6701, 0.8329, 0.5922], ["Ga", 0.501, 0.0037, 0.5909], ["Ga", 0.6692, 0.335, 0.5911], ["Ga", 0.8345, 0.6673, 0.5901], ["Ga", 0.8301, 0.1673, 0.5944], ["N", 0.1704, 0.6702, 0.5786], ["N", 0.3341, 0.0034, 0.5791], ["N", 0.1648, 0.1646, 0.5792], ["N", 0.3327, 0.4994, 0.5798], ["N", 0.503, 0.8351, 0.58], ["N", 0.4989, 0.33, 0.5795], ["N", 0.6667, 0.6665, 0.5778], ["N", 0.8327, 0.0039, 0.5794], ["N", 0.6695, 0.1685, 0.5781], ["N", 0.838, 0.5016, 0.5791], ["N", 0.0044, 0.834, 0.5787], ["N", 0.0003, 0.3358, 0.5819], ["Ga", 0.1668, 0.6672, 0.5379], ["Ga", 0.3329, 0.0008, 0.538], ["Ga", 0.1667, 0.1664, 0.5382], ["Ga", 0.3329, 0.4996, 0.5383], ["Ga", 0.5006, 0.8335, 0.5381], ["Ga", 0.4993, 0.3322, 0.5382], ["Ga", 0.6663, 0.6666, 0.5373], ["Ga", 0.8333, 0.0011, 0.5382], ["Ga", 0.6678, 0.167, 0.5375], ["Ga", 0.8346, 0.5002, 0.5379], ["Ga", 0.0014, 0.8339, 0.5378], ["Ga", 0.9999, 0.3337, 0.5393], ["N", 0.0, 0.5, 0.5245], ["N", 0.1667, 0.8333, 0.5245], ["N", 0.0, 0.0, 0.5245], ["N", 0.1667, 0.3333, 0.5245], ["N", 0.3333, 0.6667, 0.5245], ["N", 0.3333, 0.1667, 0.5245], ["N", 0.5, 0.5, 0.5245], ["N", 0.6667, 0.8333, 0.5245], ["N", 0.5, 0.0, 0.5245], ["N", 0.6667, 0.3333, 0.5245], ["N", 0.8333, 0.6667, 0.5245], ["N", 0.8333, 0.1667, 0.5245], ["Ga", 0.0, 0.5, 0.4832], ["Ga", 0.1667, 0.8333, 0.4832], ["Ga", 0.0, 0.0, 0.4832], ["Ga", 0.1667, 0.3333, 0.4832], ["Ga", 0.3333, 0.6667, 0.4832], ["Ga", 0.3333, 0.1667, 0.4832], ["Ga", 0.5, 0.5, 0.4832], ["Ga", 0.6667, 0.8333, 0.4832], ["Ga", 0.5, 0.0, 0.4832], ["Ga", 0.6667, 0.3333, 0.4832], ["Ga", 0.8333, 0.6667, 0.4832], ["Ga", 0.8333, 0.1667, 0.4832], ["N", 0.1667, 0.6667, 0.4696], ["N", 0.3333, 1.0, 0.4696], ["N", 0.1667, 0.1667, 0.4696], ["N", 0.3333, 0.5, 0.4696], ["N", 0.5, 0.8333, 0.4696], ["N", 0.5, 0.3333, 0.4696], ["N", 0.6667, 0.6667, 0.4696], ["N", 0.8333, 1.0, 0.4696], ["N", 0.6667, 0.1667, 0.4696], ["N", 0.8333, 0.5, 0.4696], ["N", 0.0, 0.8333, 0.4696], ["N", 1.0, 0.3333, 0.4696], ["Ga", 0.1667, 0.6667, 0.4283], ["Ga", 0.3333, 1.0, 0.4283], ["Ga", 0.1667, 0.1667, 0.4283], ["Ga", 0.3333, 0.5, 0.4283], ["Ga", 0.5, 0.8333, 0.4283], ["Ga", 0.5, 0.3333, 0.4283], ["Ga", 0.6667, 0.6667, 0.4283], ["Ga", 0.8333, 1.0, 0.4283], ["Ga", 0.6667, 0.1667, 0.4283], ["Ga", 0.8333, 0.5, 0.4283], ["Ga", 0.0, 0.8333, 0.4283], ["Ga", 1.0, 0.3333, 0.4283], ["N", 0.0, 0.5, 0.4148], ["N", 0.1667, 0.8333, 0.4148], ["N", 0.0, 0.0, 0.4148], ["N", 0.1667, 0.3333, 0.4148], ["N", 0.3333, 0.6667, 0.4148], ["N", 0.3333, 0.1667, 0.4148], ["N", 0.5, 0.5, 0.4148], ["N", 0.6667, 0.8333, 0.4148], ["N", 0.5, 0.0, 0.4148], ["N", 0.6667, 0.3333, 0.4148], ["N", 0.8333, 0.6667, 0.4148], ["N", 0.8333, 0.1667, 0.4148], ["Ga", 0.0, 0.5, 0.3734], ["Ga", 0.1667, 0.8333, 0.3734], ["Ga", 0.0, 0.0, 0.3734], ["Ga", 0.1667, 0.3333, 0.3734], ["Ga", 0.3333, 0.6667, 0.3734], ["Ga", 0.3333, 0.1667, 0.3734], ["Ga", 0.5, 0.5, 0.3734], ["Ga", 0.6667, 0.8333, 0.3734], ["Ga", 0.5, 0.0, 0.3734], ["Ga", 0.6667, 0.3333, 0.3734], ["Ga", 0.8333, 0.6667, 0.3734], ["Ga", 0.8333, 0.1667, 0.3734], ["N", 0.1667, 0.6667, 0.3599], ["N", 0.3333, 1.0, 0.3599], ["N", 0.1667, 0.1667, 0.3599], ["N", 0.3333, 0.5, 0.3599], ["N", 0.5, 0.8333, 0.3599], ["N", 0.5, 0.3333, 0.3599], ["N", 0.6667, 0.6667, 0.3599], ["N", 0.8333, 1.0, 0.3599], ["N", 0.6667, 0.1667, 0.3599], ["N", 0.8333, 0.5, 0.3599], ["N", 0.0, 0.8333, 0.3599], ["N", 1.0, 0.3333, 0.3599], ["H", 0.3333, 1.0, 0.3383], ["H", 0.1667, 0.1667, 0.3383], ["H", 0.3333, 0.5, 0.3383], ["H", 0.5, 0.8333, 0.3383], ["H", 0.6667, 0.6667, 0.3383], ["H", 0.6667, 0.1667, 0.3383], ["H", 0.8333, 0.5, 0.3383], ["H", 0.0, 0.8333, 0.3383], ["H", 1.0, 0.3333, 0.3383], ["Ga", 0.9978, 0.4982, 0.0048], ["Ga", 0.1678, 0.8332, 0.0009], ["Ga", 0.0009, 0.0016, 0.0034], ["Ga", 0.1691, 0.3368, 0.0006], ["Ga", 0.3367, 0.6683, 0.9954], ["Ga", 0.3297, 0.1631, 0.9997], ["Ga", 0.5012, 0.5004, 0.999], ["Ga", 0.6664, 0.8315, 0.0014], ["Ga", 0.4994, 0.0015, 0.9999], ["Ga", 0.6588, 0.3277, 0.0014], ["Ga", 0.8271, 0.6639, 0.9976], ["Ga", 0.8304, 0.1641, 0.0005], ["N", 0.1684, 0.6623, 0.0132], ["N", 0.3325, 0.0, 0.0146], ["N", 0.1658, 0.1698, 0.0145], ["N", 0.3367, 0.5059, 0.0125], ["N", 0.4986, 0.8316, 0.0129], ["N", 0.4931, 0.3317, 0.014], ["N", 0.6668, 0.6659, 0.0142], ["N", 0.8335, 0.0004, 0.015], ["N", 0.6665, 0.1642, 0.0142], ["N", 0.83, 0.4981, 0.0129], ["N", 0.9972, 0.8297, 0.0124], ["N", 0.9969, 0.3311, 0.0136], ["Ga", 0.1691, 0.6669, 0.0548], ["Ga", 0.3339, 0.0009, 0.055], ["Ga", 0.1676, 0.1678, 0.0552], ["Ga", 0.3351, 0.5025, 0.0539], ["Ga", 0.4992, 0.8326, 0.0541], ["Ga", 0.4979, 0.3332, 0.0547], ["Ga", 0.6665, 0.6663, 0.0547], ["Ga", 0.8328, 0.9998, 0.0555], ["Ga", 0.6662, 0.1655, 0.055], ["Ga", 0.8318, 0.5001, 0.0549], ["Ga", 0.9991, 0.8319, 0.0544], ["Ga", 0.9995, 0.3318, 0.0552], ["N", 0.0, 0.5, 0.0684], ["N", 0.1667, 0.8333, 0.0684], ["N", 0.0, 0.0, 0.0684], ["N", 0.1667, 0.3333, 0.0684], ["N", 0.3333, 0.6667, 0.0684], ["N", 0.3333, 0.1667, 0.0684], ["N", 0.5, 0.5, 0.0684], ["N", 0.6667, 0.8333, 0.0684], ["N", 0.5, 0.0, 0.0684], ["N", 0.6667, 0.3333, 0.0684], ["N", 0.8333, 0.6667, 0.0684], ["N", 0.8333, 0.1667, 0.0684], ["Ga", 0.0, 0.5, 0.1098], ["Ga", 0.1667, 0.8333, 0.1098], ["Ga", 0.0, 0.0, 0.1098], ["Ga", 0.1667, 0.3333, 0.1098], ["Ga", 0.3333, 0.6667, 0.1098], ["Ga", 0.3333, 0.1667, 0.1098], ["Ga", 0.5, 0.5, 0.1098], ["Ga", 0.6667, 0.8333, 0.1098], ["Ga", 0.5, 0.0, 0.1098], ["Ga", 0.6667, 0.3333, 0.1098], ["Ga", 0.8333, 0.6667, 0.1098], ["Ga", 0.8333, 0.1667, 0.1098], ["N", 0.1667, 0.6667, 0.1233], ["N", 0.3333, 1.0, 0.1233], ["N", 0.1667, 0.1667, 0.1233], ["N", 0.3333, 0.5, 0.1233], ["N", 0.5, 0.8333, 0.1233], ["N", 0.5, 0.3333, 0.1233], ["N", 0.6667, 0.6667, 0.1233], ["N", 0.8333, 1.0, 0.1233], ["N", 0.6667, 0.1667, 0.1233], ["N", 0.8333, 0.5, 0.1233], ["N", 0.0, 0.8333, 0.1233], ["N", 1.0, 0.3333, 0.1233], ["Ga", 0.1667, 0.6667, 0.1647], ["Ga", 0.3333, 1.0, 0.1647], ["Ga", 0.1667, 0.1667, 0.1647], ["Ga", 0.3333, 0.5, 0.1647], ["Ga", 0.5, 0.8333, 0.1647], ["Ga", 0.5, 0.3333, 0.1647], ["Ga", 0.6667, 0.6667, 0.1647], ["Ga", 0.8333, 1.0, 0.1647], ["Ga", 0.6667, 0.1667, 0.1647], ["Ga", 0.8333, 0.5, 0.1647], ["Ga", 0.0, 0.8333, 0.1647], ["Ga", 1.0, 0.3333, 0.1647], ["N", 0.0, 0.5, 0.1782], ["N", 0.1667, 0.8333, 0.1782], ["N", 0.0, 0.0, 0.1782], ["N", 0.1667, 0.3333, 0.1782], ["N", 0.3333, 0.6667, 0.1782], ["N", 0.3333, 0.1667, 0.1782], ["N", 0.5, 0.5, 0.1782], ["N", 0.6667, 0.8333, 0.1782], ["N", 0.5, 0.0, 0.1782], ["N", 0.6667, 0.3333, 0.1782], ["N", 0.8333, 0.6667, 0.1782], ["N", 0.8333, 0.1667, 0.1782], ["Ga", 0.0, 0.5, 0.2195], ["Ga", 0.1667, 0.8333, 0.2195], ["Ga", 0.0, 0.0, 0.2195], ["Ga", 0.1667, 0.3333, 0.2195], ["Ga", 0.3333, 0.6667, 0.2195], ["Ga", 0.3333, 0.1667, 0.2195], ["Ga", 0.5, 0.5, 0.2195], ["Ga", 0.6667, 0.8333, 0.2195], ["Ga", 0.5, 0.0, 0.2195], ["Ga", 0.6667, 0.3333, 0.2195], ["Ga", 0.8333, 0.6667, 0.2195], ["Ga", 0.8333, 0.1667, 0.2195], ["N", 0.1667, 0.6667, 0.2331], ["N", 0.3333, 1.0, 0.2331], ["N", 0.1667, 0.1667, 0.2331], ["N", 0.3333, 0.5, 0.2331], ["N", 0.5, 0.8333, 0.2331], ["N", 0.5, 0.3333, 0.2331], ["N", 0.6667, 0.6667, 0.2331], ["N", 0.8333, 1.0, 0.2331], ["N", 0.6667, 0.1667, 0.2331], ["N", 0.8333, 0.5, 0.2331], ["N", 0.0, 0.8333, 0.2331], ["N", 1.0, 0.3333, 0.2331], ["H", 0.3333, 1.0, 0.2546], ["H", 0.1667, 0.1667, 0.2546], ["H", 0.3333, 0.5, 0.2546], ["H", 0.5, 0.8333, 0.2546], ["H", 0.6667, 0.6667, 0.2546], ["H", 0.6667, 0.1667, 0.2546], ["H", 0.8333, 0.5, 0.2546], ["H", 0.0, 0.8333, 0.2546], ["H", 1.0, 0.3333, 0.2546], ["O", 0.5687, 0.0259, 0.8171], ["Mg", 0.5093, 0.7569, 0.6556], ["O", 0.6603, 0.0567, 0.7301], ["Mg", 0.4116, 0.7182, 0.7588], ["O", 0.0769, 0.5632, 0.7197], ["Mg", 0.1295, 0.7415, 0.8553], ["O", 0.9519, 0.9541, 0.6292], ["Si", 0.1919, 0.6941, 0.6437], ["O", 0.0686, 0.6873, 0.899], ["O", 0.65, 0.6655, 0.9163], ["O", 0.0889, 0.9266, 0.9254], ["Mg", 0.9156, 0.1943, 0.791], ["Si", 0.8301, 0.9923, 0.9513], ["O", 0.2945, 0.145, 0.6333], ["Mg", 0.8046, 0.5168, 0.654], ["Si", 0.6569, 0.5681, 0.9406], ["Mg", 0.998, 0.9244, 0.8508], ["O", 0.0996, 0.8179, 0.7826], ["O", 0.6321, 0.1943, 0.9131], ["Si", 0.9397, 0.7148, 0.7981], ["O", 0.3045, 0.5458, 0.7801], ["O", 0.1818, 0.803, 0.9639], ["Si", 0.9651, 0.4217, 0.7037], ["O", 0.4938, 0.6026, 0.6766], ["Mg", 0.6467, 0.3313, 0.6983], ["Si", 0.2258, 0.6984, 0.7115], ["O", 0.2843, 0.0711, 0.7513], ["Si", 0.7239, 0.2096, 0.744], ["Mg", 0.6538, 0.6985, 0.782], ["O", 0.9679, 0.7578, 0.8314], ["O", 0.7984, 0.8647, 0.8697], ["O", 0.6193, 0.2719, 0.7382], ["Mg", 0.4594, 0.228, 0.7647], ["O", 0.5209, 0.5252, 0.8014], ["O", 0.5883, 0.168, 0.674], ["Si", 0.8907, 0.2558, 0.859], ["O", 0.1512, 0.9177, 0.8736], ["O", 0.7962, 0.1616, 0.635], ["O", 0.3492, 0.8172, 0.8678], ["O", 0.6231, 0.468, 0.8601], ["Mg", 0.8379, 0.2163, 0.9208], ["O", 0.8485, 0.016, 0.9176], ["Si", 0.2093, 0.9612, 0.7256], ["O", 0.844, 0.3856, 0.9403], ["O", 0.7626, 0.2185, 0.7765], ["O", 0.3149, 0.9898, 0.8167], ["O", 0.2079, 0.8412, 0.6318], ["Si", 0.7475, 0.9526, 0.8888], ["Mg", 0.8927, 0.9061, 0.7486], ["Mg", 0.9575, 0.1863, 0.6622], ["O", 0.0415, 0.5638, 0.6328], ["O", 0.0401, 0.3514, 0.916], ["Si", 0.3815, 0.7, 0.8565], ["O", 0.511, 0.5858, 0.7503], ["Mg", 0.4904, 0.3886, 0.8303], ["O", 0.157, 0.2944, 0.632], ["Si", 0.1328, 0.2428, 0.8327], ["O", 0.7043, 0.8511, 0.9632], ["Mg", 0.4738, 0.6737, 0.9193], ["O", 0.7151, 0.8483, 0.7281], ["O", 0.8664, 0.3654, 0.8779], ["O", 0.5904, 0.8896, 0.9005], ["Si", 0.8238, 0.8105, 0.6427], ["O", 0.2174, 0.7156, 0.6771], ["O", 0.9862, 0.0159, 0.9627], ["O", 0.0993, 0.1328, 0.673], ["O", 0.3118, 0.4701, 0.915], ["Si", 0.5127, 0.8747, 0.8033], ["O", 0.8682, 0.5488, 0.7939], ["O", 0.88, 0.3074, 0.7294], ["O", 0.8529, 0.266, 0.8267], ["O", 0.499, 0.4846, 0.6294], ["Mg", 0.3685, 0.0378, 0.6593], ["O", 0.5205, 0.5194, 0.9609], ["O", 0.0744, 0.0834, 0.8219], ["O", 0.5946, 0.2724, 0.9663], ["Mg", 0.6511, 0.3286, 0.879], ["O", 0.6785, 0.8083, 0.6313], ["Si", 0.478, 0.1004, 0.8266], ["O", 0.4679, 0.7554, 0.8268], ["Si", 0.6572, 0.1779, 0.6437], ["O", 0.9862, 0.115, 0.7588], ["Mg", 0.7653, 0.355, 0.804], ["O", 0.7015, 0.3325, 0.6295], ["Mg", 0.5393, 0.683, 0.7132], ["Mg", 0.0349, 0.9466, 0.6857], ["Mg", 0.1852, 0.5248, 0.8119], ["Mg", 0.4867, 0.9941, 0.89], ["O", 0.3288, 0.6852, 0.6315], ["Mg", 0.1599, 0.1356, 0.7765], ["Si", 0.6763, 0.3166, 0.937], ["O", 0.1801, 0.7008, 0.818], ["O", 0.8243, 0.6713, 0.6288], ["Si", 0.4073, 0.4817, 0.7756], ["O", 0.7976, 0.6315, 0.96], ["O", 0.041, 0.3467, 0.6889], ["O", 0.2348, 0.8282, 0.7289], ["O", 0.2938, 0.3193, 0.8437], ["O", 0.1061, 0.3191, 0.806], ["O", 0.6467, 0.4338, 0.922], ["O", 0.8511, 0.7789, 0.7817], ["Mg", 0.9836, 0.4938, 0.9099], ["O", 0.3116, 0.897, 0.9175], ["O", 0.8258, 0.1309, 0.9617], ["Si", 0.1512, 0.855, 0.9043], ["O", 0.2348, 0.5519, 0.8521], ["Si", 0.1725, 0.3519, 0.9303], ["O", 0.8539, 0.0715, 0.6954], ["O", 0.0448, 0.9191, 0.7259], ["O", 0.1704, 0.3708, 0.9638], ["O", 0.581, 0.8813, 0.6863], ["O", 0.4691, 0.6418, 0.8745], ["Si", 0.1351, 0.0675, 0.9427], ["Si", 0.3313, 0.8487, 0.9497], ["O", 0.6301, 0.464, 0.675], ["O", 0.3556, 0.7117, 0.9546], ["Si", 0.2366, 0.8393, 0.7992], ["O", 0.2502, 0.0069, 0.6922], ["O", 0.0426, 0.2573, 0.8594], ["O", 0.4687, 0.9802, 0.9623], ["O", 0.6001, 0.8435, 0.7808], ["O", 0.1564, 0.1965, 0.9236], ["Si", 0.228, 0.2258, 0.6526], ["O", 0.7853, 0.1047, 0.8746], ["O", 0.8499, 0.437, 0.6861], ["O", 0.5162, 0.0467, 0.6289], ["O", 0.3396, 0.315, 0.771], ["Si", 0.4989, 0.4732, 0.6632], ["Mg", 0.9949, 0.2031, 0.7215], ["Si", 0.7026, 0.9648, 0.7087], ["O", 0.5088, 0.1415, 0.8594], ["Mg", 0.297, 0.4423, 0.8745], ["O", 0.5338, 0.2452, 0.8073], ["O", 0.3574, 0.6843, 0.7202], ["O", 0.3738, 0.8465, 0.7829], ["Mg", 0.6568, 0.6473, 0.8748], ["O", 0.8501, 0.8026, 0.675], ["O", 0.3566, 0.3308, 0.6724], ["O", 0.26, 0.1081, 0.9641]]}, "definitions": "The barrier for holes is the channel's valence edge less the insulator's, and that for electrons is the insulator's conduction edge less the channel's. By our own rule, the glass's valence edge passes over one filled level for every 20 anions, which in oxides usually puts it 0.2 to 0.7 eV under the highest, and with nitrogen can put it further. Its conduction edge passes over up to as many empty levels that are spread over fewer than ten atoms.", "run_times": ["r²SCAN and HSE06 on the channel's crystal (4 atoms): 11 s on 16 vCPUs (Intel Xeon).", "melt, quench and vibrations of the glass with PET-MAD, 6 runs (120 atoms): 3,242 to 4,259 s each on 4 vCPUs (AMD EPYC).", "r²SCAN relaxation of the glass in the DFT code, 6 runs (120 atoms): 161 to 710 s each on 16 vCPUs (Intel Xeon).", "levels of the glass in the DFT code, once with HSE06 and twice with dielectric-dependent PBE0, 6 runs (120 atoms): 285 to 844 s each on 16 vCPUs (AMD EPYC, Intel Xeon).", "melt and quench of the insulator on the channel with PET-MAD, 10 runs (307 atoms): 911 to 2,134 s each on 16 vCPUs (AMD EPYC, Intel Xeon).", "r²SCAN relaxation of the stack in the DFT code, 10 runs (397 atoms): 292 to 1,177 s each on 16 vCPUs (AMD EPYC, Intel Xeon)."]}